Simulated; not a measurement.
{"material": "amorphous SiO₂/largely crystalline HfO₂ with an oxide layer of 50% Dy and 50% Ge", "family": "dipole layers between amorphous silica and largely crystalline hafnia", "design": {"dopant": "Ge", "codopant": "Dy", "share": 50}, "added_cations_1e14_per_cm2": {"Dy": 3.63, "Ge": 3.63}, "method": "Learned potentials made this structure. NEP89 quenched the two films, and PET-MAD relaxed them, and then, with every mass set to 25 u, melted the middle of the stack at 5000 K, held it at 3200 K for 4.5 ps, cooled it to 1400 K in 9 ps and then to 100 K, and relaxed it. r²SCAN in our DFT code at 500 eV (PAW, Γ point, dipole correction) then relaxed it for up to 12 steps, towards 0.12 eV/Å. Atoms tagged 0 stayed where the potentials put them, and those tagged 2 moved as one body. The undoped stacks' and crystalline oxides' values were calculated beforehand in our DFT code, with the same PAW files. A threshold shift is the vacuum step of a blank, which is the same stack with a layer of HfO₂, less this stack's. The learned potential is poor for open 4f shells, so it melted Y in place of Dy, and only the DFT relaxation tells the two apart. There Dy is trivalent, with its 4f electrons held in the core, so their levels are left out of the gap.", "check_against_measurements": "This method missed its check: for six elements, differences between mean shifts were 0.32 V off, where 0.25 was allowed and predicting no change gives 0.44. That supports a large change's direction, and not its size. The other quantities are unchecked. Measured with Dy alone, in other stacks: about −0.25 V from a 1 nm cap, of which an unknown share reached the interface (Van Elshocht et al., Journal of Vacuum Science and Technology B 27, 209, 2009). No measured shift was compared for Ge.", "limits": "There is no silicon channel, gate metal or fixed charge, and the layer was put at the interface by hand. The potentials have no explicit long-range electrostatics. PET-MAD's energies favour large dipoles more than r²SCAN's do, so it probably exaggerates differences between layers. The slab's free faces can set its gap. The melt's height is fixed by an assumed volume for each oxide, which the added thickness mostly repeats.", "note": "This is one small glass. Its step scatters from glass to glass by 0.6 to 1.2 V, depending on the layer, so only the mean of many is a prediction. A state's shares are as our DFT code divides it among the atoms, and another division would give other shares.", "caution": "Some of these results are doubtful; see the notes after them.", "zero_of_the_shifts": "The blank only adds HfO₂ to HfO₂, which should shift nothing, yet its vacuum step lies 0.26 ± 0.05 V from that of the stack with no layer, for an unknown cause. So the zero of these shifts is unsure by about that much, and those from the blank were mostly more negative than the measured ones. This layer's mean shift is negative from the blank and positive from the stack with no layer, so the calculation doesn't show which way it moves a threshold.", "threshold_shift_of_all_cells_V": {"mean": -0.188, "standard_error": 0.068, "cells": 127, "mean_from_the_stack_with_no_layer": 0.074}, "r2SCAN": {"vacuum_step_hafnia_less_silica_eV": -1.833, "slab_gap_eV": 3.624, "highest_filled_state_shares": {"O": 0.97, "Si": 0.03, "Hf": 0.0, "Dy": 0.0, "Ge": 0.0}, "lowest_empty_state_shares": {"O": 0.4, "Si": 0.0, "Hf": 0.6, "Dy": 0.0, "Ge": 0.0}, "threshold_shift_V": 0.662, "largest_force_left_eV_per_angstrom": 0.137, "dopants": {"Dy": {"effective_coordination_number": 4.64, "oxygen_bond_angstrom": 2.242, "share_of_its_oxygens_on_Si": 0.21, "share_of_its_oxygens_on_Hf": 0.68}, "Ge": {"effective_coordination_number": 4.15, "oxygen_bond_angstrom": 1.779, "share_of_its_oxygens_on_Si": 0.33, "share_of_its_oxygens_on_Hf": 0.53}}, "Si_O_Si_bridges": 39, "oxygens_on_one_Si": 19, "O_O_bonds": 0}, "structure_from_the_learned_potentials": {"cell_angstrom": [10.5, 10.5, 29.0], "elements": "O O O O O Si Si O O O O O O O Si O O Si O O O Si Si Si Si O O Si O O O Si O Si O O O O O O O Si O O O Si O Si O O Si Si O O Si O Si O O Si Si O O O Si O Si O O Si O Si Hf Hf Hf Hf Hf O O O O Hf O O Hf O Hf Hf Hf O O O O Hf O Hf O O O O O O O O O O O O O O O Hf Hf O Hf O Hf O O O Hf O Hf O O O O Hf O Hf O Hf Hf Hf O O O O O O O O O Hf O Dy O O O O Ge O O O Dy Dy O O O Ge O Dy Ge O Ge O", "tags": "1110111100111110000111101000101100000110110110000100000100101100011000012121212121222121221112221112222122112112122122121111221111112122122122111111111111111111111111", "positions_angstrom": [[0.631, 8.651, 12.595], [2.348, 7.76, 10.45], [1.972, 4.529, 10.062], [6.349, 4.383, 5.716], [7.093, 9.055, 9.15], [4.282, 7.0, 18.602], [1.446, 4.511, 11.613], [4.99, 5.643, 11.532], [3.03, 7.819, 6.069], [0.044, 4.913, 8.447], [10.092, 0.985, 13.23], [8.238, 2.423, 12.03], [7.749, 9.684, 11.688], [7.457, 4.754, 11.005], [3.549, 0.957, 10.844], [4.617, 9.996, 6.237], [5.6, 1.878, 5.723], [1.66, 4.864, 8.503], [2.139, 3.711, 7.471], [0.719, 5.949, 11.985], [7.221, 6.918, 12.2], [7.767, 3.242, 10.666], [2.48, 8.96, 9.385], [7.954, 4.515, 5.981], [6.495, 6.087, 11.037], [3.749, 8.804, 8.418], [10.024, 2.492, 7.402], [2.183, 3.877, 5.85], [6.435, 2.566, 10.068], [4.959, 3.397, 7.796], [1.725, 5.598, 15.751], [9.758, 2.507, 12.834], [3.728, 3.622, 5.42], [8.817, 10.15, 6.117], [9.662, 0.844, 5.385], [1.021, 2.878, 5.255], [1.15, 9.013, 8.415], [4.735, 5.172, 14.163], [6.413, 6.611, 9.475], [2.187, 6.271, 7.908], [0.349, 3.352, 11.962], [3.958, 5.574, 12.795], [5.723, 0.973, 8.195], [9.483, 8.284, 9.768], [2.57, 10.374, 10.148], [6.803, 7.678, 8.268], [1.872, 5.429, 5.441], [10.202, 9.527, 8.899], [5.679, 7.827, 7.098], [2.675, 1.673, 12.046], [5.149, 3.364, 6.168], [10.038, 2.383, 5.774], [9.385, 9.998, 7.618], [8.171, 4.303, 7.596], [5.798, 0.552, 6.613], [3.88, 2.112, 9.751], [9.48, 3.697, 8.344], [8.848, 3.365, 5.234], [9.475, 0.108, 9.942], [4.233, 8.568, 6.903], [8.307, 9.384, 10.245], [9.067, 3.105, 9.752], [7.244, 10.468, 6.233], [8.555, 5.945, 5.464], [9.135, 7.288, 6.183], [2.798, 4.425, 12.531], [5.257, 2.304, 8.958], [8.223, 7.359, 7.542], [0.26, 7.228, 6.361], [1.817, 6.752, 6.396], [8.934, 8.699, 5.382], [0.204, 10.134, 17.451], [0.952, 1.437, 23.329], [1.935, 4.923, 19.75], [3.547, 3.188, 22.244], [1.115, 7.125, 16.816], [8.795, 6.688, 22.221], [0.623, 3.265, 19.704], [2.43, 4.936, 21.949], [3.146, 9.9, 13.75], [7.676, 4.938, 21.937], [4.144, 2.923, 18.5], [4.918, 3.192, 23.718], [7.36, 10.182, 23.754], [6.212, 1.436, 23.341], [7.574, 10.19, 19.993], [3.548, 6.689, 22.242], [8.738, 2.136, 15.753], [8.793, 10.187, 22.22], [2.104, 3.185, 23.766], [4.832, 5.979, 17.386], [0.443, 5.686, 18.567], [2.932, 7.778, 17.814], [6.212, 4.937, 23.338], [10.162, 3.187, 23.696], [0.956, 4.935, 23.331], [4.208, 10.159, 16.269], [5.015, 8.573, 18.813], [7.852, 1.679, 17.623], [4.957, 1.444, 21.759], [4.958, 8.438, 21.758], [7.361, 6.688, 23.752], [2.103, 6.688, 23.758], [2.891, 10.327, 20.121], [7.676, 8.437, 21.934], [10.204, 1.441, 21.74], [2.708, 4.335, 18.052], [3.311, 6.431, 19.925], [10.205, 8.441, 21.741], [3.12, 3.193, 20.247], [5.261, 1.02, 18.418], [6.214, 8.435, 23.336], [5.615, 4.868, 15.88], [7.36, 3.189, 23.754], [0.956, 8.438, 23.329], [4.41, 3.199, 16.485], [3.545, 10.191, 22.241], [4.916, 10.191, 23.713], [1.858, 10.142, 17.142], [2.102, 10.188, 23.762], [10.33, 9.677, 14.104], [7.956, 5.166, 18.061], [1.513, 1.416, 19.894], [2.677, 1.595, 18.252], [10.163, 6.689, 23.696], [4.916, 6.689, 23.718], [8.398, 3.266, 19.998], [3.636, 9.988, 18.288], [7.605, 8.006, 17.853], [9.721, 4.068, 18.502], [5.904, 3.355, 19.405], [6.94, 5.034, 19.928], [8.794, 3.188, 22.221], [7.092, 1.548, 19.385], [2.429, 1.44, 21.946], [10.205, 4.936, 21.743], [7.003, 3.378, 15.791], [2.432, 8.441, 21.948], [4.955, 4.942, 21.758], [10.293, 3.178, 16.873], [10.16, 10.193, 23.695], [7.676, 1.437, 21.943], [7.131, 6.259, 15.558], [6.956, 8.265, 19.689], [4.989, 1.631, 13.97], [5.75, 1.378, 16.029], [0.106, 0.514, 18.826], [10.388, 8.586, 17.658], [8.195, 6.683, 20.213], [10.036, 0.323, 16.093], [2.613, 10.011, 15.458], [1.342, 8.679, 15.256], [9.463, 3.309, 14.212], [8.826, 8.565, 14.298], [8.559, 6.602, 13.803], [1.944, 3.57, 16.116], [7.508, 0.899, 14.78], [9.682, 6.456, 16.133], [4.876, 0.387, 11.519], [1.719, 7.448, 12.05], [3.149, 6.983, 12.962], [6.689, 0.69, 12.66], [3.378, 1.145, 13.54], [2.315, 1.424, 15.0], [8.17, 6.644, 16.966], [5.721, 6.509, 19.592]]}, "structure_after_r2SCAN": {"cell_angstrom": [10.5, 10.5, 29.0], "elements": "O O O O O Si Si O O O O O O O Si O O Si O O O Si Si Si Si O O Si O O O Si O Si O O O O O O O Si O O O Si O Si O O Si Si O O Si O Si O O Si Si O O O Si O Si O O Si O Si Hf Hf Hf Hf Hf O O O O Hf O O Hf O Hf Hf Hf O O O O Hf O Hf O O O O O O O O O O O O O O O Hf Hf O Hf O Hf O O O Hf O Hf O O O O Hf O Hf O Hf Hf Hf O O O O O O O O O Hf O Dy O O O O Ge O O O Dy Dy O O O Ge O Dy Ge O Ge O", "tags": "1110111100111110000111101000101100000110110110000100000100101100011000012121212121222121221112221112222122112112122122121111221111112122122122111111111111111111111111", "positions_angstrom": [[0.192, 8.318, 12.814], [2.184, 7.841, 10.5], [2.05, 4.542, 10.035], [6.349, 4.383, 5.716], [7.086, 9.045, 9.165], [4.323, 7.416, 18.443], [1.457, 4.507, 11.548], [4.88, 5.818, 11.48], [3.03, 7.819, 6.069], [0.044, 4.913, 8.447], [10.17, 0.986, 12.999], [8.239, 2.489, 12.016], [7.754, 9.745, 11.679], [7.312, 4.783, 11.059], [3.533, 0.998, 10.794], [4.617, 9.996, 6.237], [5.6, 1.878, 5.723], [1.66, 4.864, 8.503], [2.139, 3.711, 7.471], [0.633, 5.894, 11.869], [7.17, 7.074, 12.04], [7.714, 3.307, 10.672], [2.467, 8.975, 9.386], [7.954, 4.515, 5.981], [6.409, 6.155, 10.987], [3.749, 8.804, 8.418], [10.024, 2.492, 7.402], [2.183, 3.877, 5.85], [6.409, 2.571, 10.08], [4.959, 3.397, 7.796], [1.685, 5.923, 15.615], [9.811, 2.52, 12.704], [3.728, 3.622, 5.42], [8.817, 10.15, 6.117], [9.662, 0.844, 5.385], [1.021, 2.878, 5.255], [1.15, 9.013, 8.415], [4.702, 5.43, 14.095], [6.364, 6.582, 9.406], [2.187, 6.271, 7.908], [0.381, 3.322, 11.791], [3.867, 5.74, 12.752], [5.723, 0.973, 8.195], [9.485, 8.298, 9.795], [2.563, 10.386, 10.148], [6.803, 7.678, 8.268], [1.872, 5.429, 5.441], [10.202, 9.527, 8.899], [5.679, 7.827, 7.098], [2.665, 1.826, 11.92], [5.149, 3.364, 6.168], [10.038, 2.383, 5.774], [9.385, 9.998, 7.618], [8.171, 4.303, 7.596], [5.798, 0.552, 6.613], [3.849, 2.111, 9.668], [9.48, 3.697, 8.344], [8.848, 3.365, 5.234], [9.479, 0.122, 9.924], [4.233, 8.568, 6.903], [8.304, 9.409, 10.24], [9.012, 3.171, 9.76], [7.244, 10.468, 6.233], [8.555, 5.945, 5.464], [9.135, 7.288, 6.183], [2.764, 4.518, 12.544], [5.253, 2.305, 8.945], [8.223, 7.359, 7.542], [0.26, 7.228, 6.361], [1.817, 6.752, 6.396], [8.934, 8.699, 5.382], [0.209, 10.466, 17.388], [0.926, 1.899, 23.15], [1.955, 5.361, 19.574], [3.52, 3.649, 22.066], [1.142, 7.455, 16.697], [8.769, 7.149, 22.042], [0.624, 3.716, 19.553], [2.404, 5.398, 21.77], [3.065, 10.174, 13.67], [7.649, 5.4, 21.758], [4.146, 3.35, 18.335], [4.891, 3.653, 23.539], [7.333, 10.643, 23.576], [6.185, 1.897, 23.162], [7.579, 10.628, 19.847], [3.521, 7.151, 22.063], [8.729, 2.464, 15.682], [8.767, 10.649, 22.041], [2.078, 3.646, 23.587], [4.905, 6.346, 17.277], [0.457, 6.116, 18.404], [2.989, 8.161, 17.627], [6.186, 5.399, 23.159], [10.136, 3.648, 23.517], [0.93, 5.396, 23.152], [4.193, 10.562, 16.143], [5.046, 8.998, 18.64], [7.834, 2.036, 17.535], [4.931, 1.905, 21.58], [4.931, 8.899, 21.579], [7.334, 7.149, 23.573], [2.076, 7.149, 23.579], [2.889, 10.788, 19.952], [7.65, 8.898, 21.755], [10.178, 1.902, 21.561], [2.719, 4.77, 17.882], [3.324, 6.873, 19.752], [10.178, 8.903, 21.562], [3.129, 3.644, 20.075], [5.237, 1.443, 18.299], [6.187, 8.896, 23.157], [5.683, 5.236, 15.754], [7.334, 3.65, 23.575], [0.93, 8.9, 23.15], [4.445, 3.58, 16.337], [3.519, 10.652, 22.062], [4.89, 10.652, 23.534], [1.852, 10.532, 17.062], [2.075, 10.65, 23.583], [10.231, 9.886, 14.15], [7.975, 5.617, 17.859], [1.504, 1.863, 19.711], [2.628, 2.07, 18.062], [10.137, 7.15, 23.517], [4.89, 7.15, 23.539], [8.394, 3.722, 19.831], [3.664, 10.397, 18.151], [7.589, 8.435, 17.612], [9.726, 4.509, 18.348], [5.903, 3.809, 19.242], [6.954, 5.486, 19.725], [8.767, 3.65, 22.042], [7.064, 1.987, 19.275], [2.402, 1.901, 21.767], [10.178, 5.397, 21.564], [7.053, 3.728, 15.668], [2.405, 8.903, 21.769], [4.928, 5.404, 21.579], [10.283, 3.562, 16.762], [10.134, 10.655, 23.516], [7.649, 1.898, 21.764], [7.173, 6.613, 15.332], [7.009, 8.703, 19.47], [4.99, 1.875, 13.85], [5.744, 1.744, 15.906], [0.087, 0.905, 18.715], [10.426, 8.921, 17.622], [8.224, 7.131, 20.016], [10.027, 0.612, 16.009], [2.578, 10.371, 15.376], [1.336, 9.011, 15.204], [9.656, 3.319, 14.095], [8.579, 9.015, 14.332], [8.66, 7.106, 13.526], [1.933, 3.89, 15.976], [7.518, 1.226, 14.702], [9.714, 6.92, 15.924], [4.856, 0.466, 11.504], [1.503, 7.436, 12.058], [2.978, 7.095, 12.942], [6.688, 0.783, 12.624], [3.372, 1.406, 13.436], [2.313, 1.76, 14.879], [8.18, 7.083, 16.719], [5.746, 6.978, 19.471]]}, "notes_on_the_results": {"known_limit": "Where our DFT code holds a lanthanide's 4f shell in the core, it uses pslibrary's PAW files with an added f projector. That projector was set by agreement with VASP, so a repeat in VASP isn't wholly independent. "}, "run_times": ["melt and quench of 2 cells with the learned potential PET-MAD, 64 runs (166 atoms): 1,964 to 5,375 s each on 4 vCPUs (AMD EPYC, Intel Xeon).", "r²SCAN relaxation in our DFT code, 128 runs (166 atoms): 105 to 1,311 s each on 16 vCPUs (AMD EPYC, Intel Xeon).", "HSE06 single point in our DFT code, 4 runs (166 atoms): 472 to 553 s each on 16 vCPUs (AMD EPYC)."]}